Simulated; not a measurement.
{"formula": "TiCr6Mn2", "space_group": "C2/m", "property": "Bader charges", "method": {"name": "r²SCAN, with Bader's analysis of the density", "program": "our DFT code", "known_error": "In our tests on over 100 crystals, our DFT code's and VASP's mean charges of an element differed by 0.01 e in the median, and by about 0.3 e at most, in perchlorates, where our DFT code's match a calculation with all the electrons."}, "notes": ["Sites are numbered by element in the order of the structure's list, and are given only where an element's atoms differ by 0.05 e or more.", "A Bader charge is not an oxidation state: in a salt it's usually smaller, and in an alloy it also counts how the atoms share the space.", "Our own script averages the atoms' charges, and gives any maximum of the density on a bond between two like atoms of a non-metal or metalloid to those atoms.", "Electrons between the atoms, as in an electride, count as an atom's unless the density has a maximum there.", "The remaining notes are on the crystal's structure and ground state.", "r²SCAN puts the magnetic metals Cr, Fe and Co too low in energy beside many of their compounds, so one that has been made can seem unstable, most of all where that element is among its competing phases.", "r²SCAN can give a metal moments that are too large, or that the real one lacks, and can choose the wrong order.", "r²SCAN's large moments on Cr made several metals' volumes over 5% too large in our tests."], "structure": {"cell": {"a": 9.502, "b": 2.983, "c": 9.054, "beta": 108.84}, "sites": [["Ti", "2a", 0, 0, 0], ["Cr", "4i", 0.0015, 0, 0.6647], ["Cr", "4i", 0.333, 0, 0.114], ["Cr", "4i", 0.3344, 0, 0.4469], ["Mn", "4i", 0.3308, 0, 0.7749]], "relaxed_in": "r²SCAN", "starting_structure": "a calculated one from the Alexandria database"}, "values": {"mean_charges_e": {"Ti": 0.99, "Cr": -0.03, "Mn": -0.41}, "charges_of_unlike_sites_e": {"Cr1": 0.02, "Cr2": -0.15, "Cr3": 0.04}, "mean_basin_volumes_Å3": {"Ti": 10.6, "Cr": 13.6, "Mn": 14.7}}, "ground_state": {"method": "r²SCAN", "program": "our DFT code", "energy_above_hull_meV_per_atom": 56, "magnetic_order": "antiferromagnetic"}, "run_times": {"this_property": ["Our DFT code, r²SCAN single point with Bader charges (18 atoms, 390 k-points, spin-polarised): 77 s on 16 vCPUs (AMD EPYC)."]}}